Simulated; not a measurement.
{"formula": "Y6GeAs2S3", "space_group": "C2/m", "property": "optical response and colour of a metal", "method": {"name": "r²SCAN", "program": "dft", "known_error": "In our tests on 21 metals, its reflectance near 633 nm missed the measured one by 4 percentage points in the median, but by 19 to 28 in copper, TiN and AuAl₂, and in an earlier test by 38 in VN."}, "notes": ["The spectrum is that of independent particles, without local fields or spin–orbit coupling. The free electrons' damping isn't calculated, but taken as 0.1 eV. The transitions between bands are smeared by 0.1 eV, and their lifetimes, which would smooth peaks and dips, are left out.", "A reflectance is a flat surface's at normal incidence, and the colour is that of its mirror reflection in daylight. They and ε are means over polarisations. The film is free-standing and has that mean ε, and the sunlight is AM1.5G. The sphere is far smaller than the wavelength, and a value for a range is a mean over photon energy.", "The lowest plasmon is taken as the first energy at which ε₁ rises through zero with an ε₂ under 2, or under 5 if that zero is sharp. The strongest peak of energy loss can lie far higher. Over 8 eV ε₁ often grazes zero, so the plasmon can be many eV wide, and another zero could have counted. Its energy hasn't been tested against measurement."], "values": {"unscreened_plasma_energy_of_free_electrons_eV": 4.28, "least_unscreened_plasma_energy_over_polarisations_eV": 4.21, "polarisation_of_plasmon_and_onset": "none, as they are those of the mean ε", "lowest_plasmon_eV": 16.84, "interband_onset_eV": null, "reflectance_percent": {"450 nm": 28, "550 nm": 26, "633 nm": 27, "650 nm": 27}, "permittivity_at_633_nm": {"ε1": 5.0, "ε2": 5.8}, "interband_ε2": {"0.5 eV": 2.8, "0.75 eV": 1.2, "1 eV": 1.6, "1.25 eV": 2.1, "1.5 eV": 3.2, "2 eV": 5.6, "3 eV": 7.1, "5 eV": 7.1}, "colour_CIELAB": {"L*": 59, "a*": 1, "b*": -3, "C*": 3}, "sunlight_absorbed_by_an_opaque_piece_percent": 61, "daylight_through_a_10_nm_film_percent": 56, "width_of_hyperbolic_range_eV": 0.0, "absorption_of_a_small_sphere_in_water_um2_per_um3": {"400 to 700 nm": 13, "700 to 1350 nm": 17}, "mean_interband_ε2_from_800_to_2500_nm": 1.9}, "structure": {"cell": {"a": 17.55, "b": 4.038, "c": 8.05, "beta": 102.87}, "sites": [["Y", "4i", 0.1647, 0, 0.0822], ["Y", "4i", 0.1666, 0, 0.5828], ["Y", "4i", 0.4997, 0, 0.2462], ["Ge", "2a", 0, 0, 0], ["As", "4i", 0.3328, 0, 0.6656], ["S", "2c", 0, 0, 0.5], ["S", "4i", 0.3322, 0, 0.1675]], "relaxed_in": "r²SCAN", "starting_structure": "a calculated one from the Alexandria database"}, "ground_state": {"method": "r²SCAN", "program": "dft", "energy_above_hull_meV_per_atom": 16, "magnetic_order": "none"}, "notes_on_the_results": {"notes": ["The free electrons' plasma energy is 4.28 eV (4.3 along b, 4.3 at 5° from c and 4.2 nearly perpendicular to the bc plane). The mean ε₁ first rises through zero at 1.31 eV, but with an ε₂ of 3.0 that is too damped to count as a plasmon. With such a loss a zero counts only if its width is under a fifth of its energy, and this one's width is 0.30 eV. The lowest zero that is sharp, or has little loss, is the plasmon at 16.84 eV.", "Up to 8 eV, the mean ε₂ of the transitions between bands has local peaks of 7.7 at 3.3 eV and 7.8 at 5.6 eV. It is already over 1 at 0.3 eV, the lowest energy that is looked at, so no onset is given. A clear window, in which it stays under 1 just above the plasmon, is looked for only where the plasmon lies under 5 eV.", "At 633 nm, depending on the polarisation, the reflectance runs from 25 to 29%, a contrast of 3 points by the unrounded values.", "Between 0.5 and 5 eV, a small sphere of it in water absorbs with its most prominent peak at 1.17 eV, where its cross-section for each volume is 44 μm² per μm³ and ε is −3.5 + 1.9i for the polarisation that absorbs most. The sphere's plasmon needs ε₁ near −3.5 and a small ε₂.", "From 6.64 eV to 7.34 eV, ε₁ is negative for one polarisation and positive for another, and that is the widest of several such stretches. But to count as hyperbolic it has to be larger in size than ε₂ in both, and no such range is 0.05 eV wide. Within that stretch it comes nearest at 7.11 eV, where ε is −1.0 + 7.0i along b and 1.0 + 7.4i at 37° from c."]}, "run_times": {"this_property": ["r²SCAN single point with independent-particle optics (12 atoms, 240 k-points, 120-point k-mesh for the optics, 173 bands, k·p interpolation between the k-points): 49 s on 16 vCPUs (AMD EPYC)."]}}